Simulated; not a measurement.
{"formula": "Na2Cu2ZrS4", "space_group": "C2/m", "property": "point defect", "of": {"defect": "F on S's site", "site": ["S", "4i", 0.4891, 0, 0.2469]}, "method": {"name": "r²SCAN supercell at one k-point, searched from several starting structures in PBEsol, corrected for its size, and set against HSE06's band edges", "program": "VASP 6.6.1, with our DFT code for the band edges and the permittivity, and pydefect 0.10.1 for the correction"}, "notes": ["F₂ is taken as no richer than at 1000 K and 1 bar, and all else is at 0 K.", "Only the nearest neighbours are listed, so longer bonds may be left out.", "The remaining notes are on the crystal's structure and ground state.", "r²SCAN puts Cu's and Ag's filled d levels too high, so such a compound's gap is typically 0.6 to 1.1 eV too narrow, and can close."], "caution": "Some of these results are doubtful; see the notes after them.", "values": {"host_band_gap_eV": 0.73, "stable_charges": [1, 0], "further_charges_may_be_stable": true, "transition_levels": [{"charges": "+1/0", "above_valence_band_eV": null, "below_conduction_band_eV": null}], "formation_energy_with_fermi_level_at_valence_band_top_eV": {"+1": 0.78, "0": null}, "formation_energy_with_fermi_level_in_mid_gap_eV": 1.14, "growth_for_these_energies": {"favours_the_defect": "most", "chemical_potentials_from_elements_at_0_K_eV": {"F": -4.13, "S": -0.73}, "in_equilibrium_with": ["elemental Cu", "solid NaCu₅S₃ from our own calculations", "solid Na₂ZrS₃ from the Materials Project", "solid NaCuZrS₃ from the Materials Project", "solid Na₅Zr₂F₁₃ from the Materials Project"]}}, "structure": {"cell": {"a": 13.676, "b": 3.728, "c": 7.068, "beta": 112.45}, "sites": [["Na", "4i", 0.138, 0, 0.5591], ["Cu", "4i", 0.32, 0, 0.0116], ["Zr", "2a", 0, 0, 0], ["S", "4i", 0.2045, 0, 0.2008], ["S", "4i", 0.4891, 0, 0.2469]], "relaxed_in": "r²SCAN", "starting_structure": "a calculated one from the Materials Project"}, "ground_state": {"method": "r²SCAN", "program": "our DFT code", "energy_above_hull_meV_per_atom": 1, "magnetic_order": "none"}, "notes_on_the_results": {"notes": ["Charges from +1 to −1 were calculated, in a supercell of 54 atoms whose images lie 9.5 Å apart. There, at one mean-value k-point, away from Γ, VASP relaxed eleven defect structures with PBEsol, and then, with r²SCAN, the best at each charge that the defect held. A relaxation stops, often at its first step in the second functional, once it is predicted to gain under 4 meV more in the first or 8 meV in the second, and that gain is counted. One that runs out of steps may have up to 50 meV left. The size correction (after Kumagai and Oba) uses a static permittivity of 12 to 33 by axis, from our DFT code's perturbation theory with r²SCAN. That functional gives this crystal a direct gap of only 0.11 eV, so the permittivity is a rough one, from a coarse k-mesh that avoids the points of high symmetry. Of two sites it is on the one that is lowest at a charge of +1, by 0.07 eV in PBEsol. Its other charges were started only there, and on another site its levels may differ.", "Aligned by the mean electrostatic potential, HSE06's valence-band top lies 0.56 eV below r²SCAN's, and its conduction-band bottom 0.05 eV above r²SCAN's, whose gap is 0.11 eV with the supercell's settings. Unless it is said below, a deep level stays put while those edges move, so its depth changes by that edge's shift.", "The level (+1/0) isn't settled: at a charge of 0, not every starting structure settled in the search for a distortion that traps its electron. It isn't known whether the defect can turn negative.", "At a charge of +1, it has 2 Zr at 2.24 Å and 1 Cu at 2.61 Å, where S had 1 Cu at 2.27 Å, 2 Zr at 2.60 Å and 2 Na at 3.01 Å (of which 2 Na are now 3.47 Å away), and lies 0.7 Å off the site.", "At a charge of −1 the extra electrons spread widely from each of the search's usual starting structures that settled in PBEsol, whose conduction band lies too low. So four distorted starting structures were relaxed again at a k-point where that band lies 0.75 eV higher. None gave a settled structure with those electrons localised in the gap. A DX centre isn't ruled out.", "These further numbers aren't settled. With a calculated band mass of 0.47 free-electron masses, a hydrogen-like model would bind the electron at a charge of 0 by roughly 0.013 eV.", "These numbers aren't settled, and are only for information. With the Fermi level at the valence-band top, the formation energy came out at 1.50 eV or less at a charge of 0. A bound isn't a run's energy, but that of the next charge with a weakly bound carrier added."], "on_the_method": {"known_error": "Twenty donors' levels were 0.15 eV from measured ones on average, but the seven deeper than 0.1 eV were 0.4 off and the worst 1.4; formation energies were 0.5 eV off for Schottky and Frenkel pairs, nearly all in halides, and a like calculation of neutral oxygen vacancies was 0.8 eV off."}}, "run_times": {"this_property": ["Our DFT code, r²SCAN single point (9 atoms, 60 k-points): 8 s on 4 vCPUs (Intel Xeon).", "Our DFT code, HSE06 single point with band energies, 2 runs (9 atoms, 108 k-points): 36 s (bands at 1 k-point) and 93 s (bands at 5 k-points) on 16 vCPUs.", "Our DFT code, HSE06 single point (9 atoms, 108 k-points): 43 s on 16 vCPUs (Intel Xeon).", "Our DFT code, r²SCAN single point with band energies (9 atoms, 108 k-points, bands at 4 k-points): 11 s on 4 vCPUs (Intel Xeon).", "Our DFT code, r²SCAN DFPT permittivity and Born charges with their ground state (9 atoms, 60 k-points): 48 s on 16 vCPUs (AMD EPYC).", "Our DFT code, r²SCAN DFPT Γ-point phonons with their ground state (9 atoms, 60 k-points): 7.0 min on 16 vCPUs (Intel Xeon).", "pydefect, finite-size charge corrections, 10 runs: 2 to 5 s each on 4 vCPUs, summing to 33 s.", "Its runs, timed or not, include those on the perfect crystal, and any on an element, but not those behind its hull of competing phases."]}}